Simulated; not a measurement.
{"material": "monolayer h-BN on RuO₂(110)", "family": "monolayer boron nitride on conductors", "design": {"channel": "h-BN", "contact": "RuO2", "face": null}, "system": "monolayer h-BN on RuO₂(110)", "channel": "h-BN", "contact": "RuO₂", "contact_structure": "rutile", "contact_face": "(110)", "method": "One unstrained sheet on a slab of the contact, relaxed in r²SCAN+rVV10 by our DFT code, with 0.1 eV of Gaussian smearing, from a structure that the learned potential PET-MAD had chosen and relaxed. The free sheet's HSE06 band edges, with spin–orbit shifts from r²SCAN in VASP, are placed by the electrostatic potential at the sheet's innermost atoms. The values are the cells' weighted mean.", "check_against_measurements": {"summary": "Against published spectra on nine clean conductors (graphite, and faces of Cu, Ni, Pt, Ir, Rh and Ru, such as those of Fernandez et al.), the hole barriers were all too low, by 0.49 eV on average. The change from one contact to another was 0.40 eV off (root mean square), against 0.93 for predicting no change, or 0.39 against 0.52 without Ni. Rh counts at the upper of its two bands, and Ru at an upper band that was read by eye from a figure of Brugger et al. (2008). With the value that they state, the change is 1.14 eV off, against 1.44. A tenth measured contact gave no result. The other properties, the metallic compounds and the layered conductors but graphite weren't compared. These figures are from single relaxations, with no second start close to the contact.", "properties": {"hole barrier": {"bar": "missed, with an error in a change of 1.14 eV if Ru counts at its source's own value, against a bar of 0.40 and 1.44 for predicting no change, though the least resolved change rests on the 0.40 eV that its upper band gives", "least_change_taken_as_resolved": "0.4 eV"}}}, "known_limit": "A grown sheet's large moiré, with its tightly and loosely bound regions, isn't represented. Free h-BN's calculated conduction edge lies at Γ and near the vacuum level, so it is probably a diffuse state outside the sheet, which a contact would move. It was shifted rigidly all the same. The barrier to the sheet's own band at K is about 0.5 eV higher. The relaxation finds one minimum, from a learned potential's choice, though the sheet may have both a close one and a distant one.", "limits": "This is an ideal, clean and static contact to an undoped sheet, unlike a metal that is evaporated straight onto one. The free sheet's edges are moved rigidly, which leaves out the contact's screening of the gap and the mixing of their states. Barriers read from transistors can be far lower. Only pure Fe, Co and Ni have spin, and no charge density wave is looked for. The sheet can shift one thin slab's work function by up to about 0.3 eV.", "definitions": "The electron barrier is the sheet's conduction edge less the Fermi level, and the hole barrier the Fermi level less its valence edge. The spacing is between the two facing planes of atoms. The work of separation parts the two without letting either relax.", "free_sheet": {"structure": "honeycomb", "lattice_A": [2.499, 2.499], "ionisation_energy_eV": 6.576, "electron_affinity_eV": 0.955}, "values": {"electron_barrier_eV": 4.275, "hole_barrier_eV": 1.346, "work_function_of_slab_underside_eV": 5.483, "vacuum_level_change_on_adding_sheet_eV": -0.183, "rigid_work_of_separation_J_per_m2": 0.35, "spacing_between_outer_planes_A": 2.577}, "cells": [{"contact_thickness": "9 planes", "contact_strains": [0.0177, -0.0241], "area_A2": 97.38, "weight": 0.5, "values": {"electron_barrier_eV": 4.281, "hole_barrier_eV": 1.34, "work_function_of_slab_underside_eV": 5.481, "vacuum_level_change_on_adding_sheet_eV": -0.175, "rigid_work_of_separation_J_per_m2": 0.348, "spacing_between_outer_planes_A": 2.577}, "largest_force_eV_per_A": 0.017, "structure_from_learned_potential": {"cell_A": [[-7.498, -4.329, 0.0], [3.749, -10.823, 0.0], [0.0, 0.0, 25.246]], "symbols": ["B", "N", "B", "N", "B", "N", "B", "N", "B", "N", "B", "N", "B", "N", "B", "N", "B", "N", "B", "N", "B", "N", "B", "N", "B", "N", "B", "N", "B", "N", "B", "N", "B", "N", "B", "N", "O", "O", "O", "O", "O", "O", "O", "O", "O", "O", "O", "O", "O", "O", "O", "Ru", "Ru", "Ru", "Ru", "Ru", "Ru", "Ru", "Ru", "Ru", "Ru", "O", "O", "O", "O", "O", "O", "O", "O", "O", "O", "O", "O", "O", "O", "O", "O", "O", "O", "O", "O", "Ru", "Ru", "Ru", "Ru", "Ru", "Ru", "Ru", "Ru", "Ru", "Ru", "O", "O", "O", "O", "O", "O", "O", "O", "O", "O", "O", "O", "O", "O", "O", "O", "O", "O", "O", "O", "Ru", "Ru", "Ru", "Ru", "Ru", "Ru", "Ru", "Ru", "Ru", "Ru", "O", "O", "O", "O", "O"], "positions_A": [[-5.615, -19.9, 18.211], [-5.62, -18.459, 18.241], [-6.862, -17.738, 18.17], [-6.866, -16.292, 18.119], [-8.118, -15.571, 18.142], [-8.116, -14.128, 18.119], [-9.37, -13.406, 18.131], [-9.366, -11.963, 18.181], [-4.369, -17.738, 18.172], [-4.369, -16.296, 18.186], [-5.612, -15.573, 18.127], [-5.616, -14.127, 18.116], [-6.868, -13.405, 18.112], [-6.868, -11.961, 18.129], [-8.121, -11.238, 18.166], [-8.113, -9.796, 18.246], [-1.87, -17.735, 18.119], [-1.869, -16.29, 18.109], [-3.123, -15.567, 18.136], [-3.116, -14.126, 18.214], [-4.363, -13.405, 18.172], [-4.371, -11.964, 18.215], [-5.614, -11.242, 18.166], [-5.616, -9.797, 18.152], [-6.868, -9.075, 18.182], [-6.863, -7.634, 18.176], [-0.618, -15.569, 18.138], [-0.618, -14.126, 18.151], [-1.87, -13.403, 18.186], [-1.863, -11.961, 18.228], [-3.117, -11.244, 18.205], [-3.12, -9.803, 18.216], [-4.362, -9.08, 18.152], [-4.366, -7.634, 18.105], [-3.112, -6.912, 18.137], [-3.119, -5.469, 18.168], [0.0, -0.001, 15.612], [-0.76, -3.025, 15.608], [-1.51, -6.061, 15.608], [-2.246, -9.089, 15.613], [-3.011, -12.119, 15.606], [-5.271, -3.384, 14.521], [-6.021, -6.415, 14.52], [0.727, -5.116, 14.522], [-0.022, -8.146, 14.519], [-0.772, -11.177, 14.52], [2.259, -8.743, 14.517], [1.51, -11.772, 14.515], [-2.99, -3.981, 14.519], [-3.739, -7.012, 14.514], [-4.488, -10.04, 14.52], [-3.381, -13.638, 14.519], [-0.381, -1.515, 14.52], [-1.132, -4.546, 14.519], [-1.881, -7.577, 14.519], [-2.63, -10.606, 14.52], [-4.505, -5.199, 14.375], [-5.256, -8.228, 14.375], [1.494, -6.93, 14.377], [0.744, -9.961, 14.374], [-3.756, -2.167, 14.375], [0.0, 0.0, 13.227], [-0.75, -3.03, 13.227], [-1.5, -6.061, 13.227], [-2.25, -9.091, 13.227], [-2.999, -12.122, 13.227], [0.75, -9.957, 12.503], [0.0, -12.987, 12.503], [-4.499, -5.195, 12.503], [-5.249, -8.225, 12.503], [1.5, -6.927, 12.503], [2.957, -8.971, 11.284], [-1.542, -1.178, 11.284], [-2.292, -4.209, 11.284], [-3.042, -7.239, 11.284], [-3.792, -10.269, 11.284], [-0.707, -7.913, 11.284], [-1.457, -10.943, 11.284], [-2.207, -13.974, 11.284], [-6.706, -6.181, 11.284], [0.042, -4.882, 11.284], [1.125, -8.442, 11.281], [0.375, -11.472, 11.281], [-4.124, -3.68, 11.281], [-4.874, -6.71, 11.281], [1.875, -5.411, 11.281], [0.0, 0.0, 11.281], [-0.75, -3.03, 11.281], [-1.5, -6.061, 11.281], [-2.25, -9.091, 11.281], [-2.999, -12.122, 11.281], [0.75, -9.957, 10.028], [0.0, -12.987, 10.028], [-4.499, -5.195, 10.028], [-5.249, -8.225, 10.028], [1.5, -6.927, 10.028], [-2.25, -9.091, 9.369], [-2.999, -12.122, 9.369], [3.749, -10.823, 9.369], [-0.75, -3.03, 9.369], [-1.5, -6.061, 9.369], [-0.042, -8.105, 8.044], [-0.792, -11.135, 8.044], [-5.291, -3.343, 8.044], [-6.041, -6.373, 8.044], [0.707, -5.074, 8.044], [-3.707, -7.047, 8.044], [-4.456, -10.078, 8.044], [2.292, -8.779, 8.044], [1.542, -11.809, 8.044], [-2.957, -4.017, 8.044], [-1.875, -7.576, 8.113], [-2.624, -10.606, 8.113], [-3.374, -13.637, 8.113], [-0.375, -1.515, 8.113], [-1.125, -4.546, 8.113], [0.75, -9.957, 8.113], [0.0, -12.987, 8.113], [-4.499, -5.195, 8.113], [-5.249, -8.225, 8.113], [1.5, -6.927, 8.113], [-2.25, -9.091, 7.0], [-2.999, -12.122, 7.0], [3.749, -10.823, 7.0], [-0.75, -3.03, 7.0], [-1.5, -6.061, 7.0]]}, "structure_after_dft": {"cell_A": [[-7.498, -4.329, 0.0], [3.749, -10.823, 0.0], [0.0, 0.0, 25.246]], "symbols": ["B", "N", "B", "N", "B", "N", "B", "N", "B", "N", "B", "N", "B", "N", "B", "N", "B", "N", "B", "N", "B", "N", "B", "N", "B", "N", "B", "N", "B", "N", "B", "N", "B", "N", "B", "N", "O", "O", "O", "O", "O", "O", "O", "O", "O", "O", "O", "O", "O", "O", "O", "Ru", "Ru", "Ru", "Ru", "Ru", "Ru", "Ru", "Ru", "Ru", "Ru", "O", "O", "O", "O", "O", "O", "O", "O", "O", "O", "O", "O", "O", "O", "O", "O", "O", "O", "O", "O", "Ru", "Ru", "Ru", "Ru", "Ru", "Ru", "Ru", "Ru", "Ru", "Ru", "O", "O", "O", "O", "O", "O", "O", "O", "O", "O", "O", "O", "O", "O", "O", "O", "O", "O", "O", "O", "Ru", "Ru", "Ru", "Ru", "Ru", "Ru", "Ru", "Ru", "Ru", "Ru", "O", "O", "O", "O", "O"], "positions_A": [[-5.618, -19.903, 18.206], [-5.622, -18.461, 18.229], [-6.865, -17.741, 18.156], [-6.868, -16.297, 18.103], [-8.121, -15.574, 18.149], [-8.118, -14.131, 18.116], [-9.372, -13.408, 18.14], [-9.369, -11.965, 18.172], [-4.371, -17.739, 18.184], [-4.371, -16.297, 18.178], [-5.615, -15.576, 18.12], [-5.619, -14.13, 18.09], [-6.871, -13.409, 18.096], [-6.87, -11.964, 18.092], [-8.123, -11.24, 18.157], [-8.117, -9.799, 18.238], [-1.873, -17.739, 18.109], [-1.871, -16.294, 18.079], [-3.125, -15.57, 18.132], [-3.119, -14.128, 18.206], [-4.367, -13.408, 18.166], [-4.373, -11.966, 18.205], [-5.617, -11.246, 18.146], [-5.619, -9.801, 18.128], [-6.872, -9.078, 18.184], [-6.866, -7.637, 18.185], [-0.62, -15.573, 18.115], [-0.621, -14.129, 18.122], [-1.874, -13.406, 18.185], [-1.866, -11.965, 18.235], [-3.119, -11.245, 18.215], [-3.122, -9.804, 18.209], [-4.365, -9.084, 18.138], [-4.369, -7.638, 18.076], [-3.116, -6.916, 18.125], [-3.121, -5.472, 18.144], [0.007, -0.004, 15.581], [-0.749, -3.025, 15.577], [-1.502, -6.065, 15.572], [-2.24, -9.089, 15.586], [-3.002, -12.122, 15.57], [-5.271, -3.378, 14.475], [-6.022, -6.409, 14.474], [0.727, -5.109, 14.478], [-0.023, -8.14, 14.472], [-0.772, -11.17, 14.477], [2.272, -8.742, 14.477], [1.524, -11.772, 14.474], [-2.977, -3.98, 14.478], [-3.726, -7.01, 14.475], [-4.475, -10.041, 14.477], [-3.375, -13.638, 14.505], [-0.374, -1.514, 14.503], [-1.125, -4.545, 14.503], [-1.875, -7.578, 14.505], [-2.623, -10.604, 14.502], [-4.5, -5.194, 14.358], [-5.248, -8.224, 14.358], [1.499, -6.926, 14.359], [0.75, -9.956, 14.358], [-3.749, -2.163, 14.359], [0.0, 0.0, 13.206], [-0.75, -3.03, 13.206], [-1.5, -6.061, 13.206], [-2.25, -9.091, 13.206], [-2.999, -12.122, 13.206], [0.75, -9.957, 12.49], [0.0, -12.987, 12.49], [-4.499, -5.195, 12.49], [-5.249, -8.225, 12.49], [1.5, -6.927, 12.49], [2.957, -8.971, 11.278], [-1.542, -1.178, 11.278], [-2.292, -4.209, 11.278], [-3.042, -7.239, 11.278], [-3.792, -10.269, 11.278], [-0.707, -7.913, 11.278], [-1.457, -10.943, 11.278], [-2.207, -13.974, 11.278], [-6.706, -6.181, 11.278], [0.042, -4.882, 11.278], [1.125, -8.442, 11.277], [0.375, -11.472, 11.277], [-4.124, -3.68, 11.277], [-4.874, -6.71, 11.277], [1.875, -5.411, 11.277], [0.0, 0.0, 11.277], [-0.75, -3.03, 11.277], [-1.5, -6.061, 11.277], [-2.25, -9.091, 11.277], [-2.999, -12.122, 11.277], [0.75, -9.957, 10.03], [0.0, -12.987, 10.03], [-4.499, -5.195, 10.03], [-5.249, -8.225, 10.03], [1.5, -6.927, 10.03], [-2.25, -9.091, 9.386], [-2.999, -12.122, 9.386], [3.749, -10.823, 9.386], [-0.75, -3.03, 9.386], [-1.5, -6.061, 9.386], [-0.042, -8.105, 8.06], [-0.792, -11.135, 8.06], [-5.291, -3.343, 8.06], [-6.041, -6.373, 8.06], [0.707, -5.074, 8.06], [-3.707, -7.047, 8.06], [-4.456, -10.078, 8.06], [2.292, -8.779, 8.06], [1.542, -11.809, 8.06], [-2.957, -4.017, 8.06], [-1.875, -7.576, 8.127], [-2.624, -10.606, 8.127], [-3.374, -13.637, 8.127], [-0.375, -1.515, 8.127], [-1.125, -4.546, 8.127], [0.75, -9.957, 8.127], [0.0, -12.987, 8.127], [-4.499, -5.195, 8.127], [-5.249, -8.225, 8.127], [1.5, -6.927, 8.127], [-2.25, -9.091, 7.031], [-2.999, -12.122, 7.031], [3.749, -10.823, 7.031], [-0.75, -3.03, 7.031], [-1.5, -6.061, 7.031]]}}, {"contact_thickness": "12 planes", "contact_strains": [0.0177, -0.0241], "area_A2": 97.38, "weight": 0.5, "values": {"electron_barrier_eV": 4.269, "hole_barrier_eV": 1.351, "work_function_of_slab_underside_eV": 5.485, "vacuum_level_change_on_adding_sheet_eV": -0.191, "rigid_work_of_separation_J_per_m2": 0.351, "spacing_between_outer_planes_A": 2.578}, "largest_force_eV_per_A": 0.012, "structure_from_learned_potential": {"cell_A": [[-7.498, -4.329, 0.0], [3.749, -10.823, 0.0], [0.0, 0.0, 28.407]], "symbols": ["B", "N", "B", "N", "B", "N", "B", "N", "B", "N", "B", "N", "B", "N", "B", "N", "B", "N", "B", "N", "B", "N", "B", "N", "B", "N", "B", "N", "B", "N", "B", "N", "B", "N", "B", "N", "O", "O", "O", "O", "O", "O", "O", "O", "O", "O", "O", "O", "O", "O", "O", "Ru", "Ru", "Ru", "Ru", "Ru", "Ru", "Ru", "Ru", "Ru", "Ru", "O", "O", "O", "O", "O", "O", "O", "O", "O", "O", "O", "O", "O", "O", "O", "O", "O", "O", "O", "O", "Ru", "Ru", "Ru", "Ru", "Ru", "Ru", "Ru", "Ru", "Ru", "Ru", "O", "O", "O", "O", "O", "O", "O", "O", "O", "O", "O", "O", "O", "O", "O", "O", "O", "O", "O", "O", "Ru", "Ru", "Ru", "Ru", "Ru", "Ru", "Ru", "Ru", "Ru", "Ru", "O", "O", "O", "O", "O", "O", "O", "O", "O", "O", "O", "O", "O", "O", "O", "O", "O", "O", "O", "O", "Ru", "Ru", "Ru", "Ru", "Ru", "Ru", "Ru", "Ru", "Ru", "Ru", "O", "O", "O", "O", "O"], "positions_A": [[-6.617, -22.476, 21.333], [-6.624, -21.034, 21.376], [-7.868, -20.312, 21.327], [-7.869, -18.867, 21.316], [-9.121, -18.145, 21.346], [-9.116, -16.704, 21.342], [-10.371, -15.985, 21.337], [-10.371, -14.543, 21.35], [-5.37, -20.314, 21.37], [-5.373, -18.873, 21.382], [-6.615, -18.151, 21.315], [-6.619, -16.704, 21.268], [-7.872, -15.982, 21.282], [-7.871, -14.538, 21.271], [-9.125, -13.815, 21.299], [-9.118, -12.373, 21.377], [-2.873, -20.312, 21.31], [-2.871, -18.869, 21.287], [-4.125, -18.148, 21.298], [-4.121, -16.704, 21.345], [-5.366, -15.983, 21.299], [-5.372, -14.539, 21.328], [-6.62, -13.816, 21.299], [-6.62, -12.373, 21.314], [-7.872, -11.65, 21.351], [-7.866, -10.209, 21.396], [-1.623, -18.146, 21.274], [-1.623, -16.701, 21.29], [-2.876, -15.979, 21.328], [-2.868, -14.537, 21.407], [-4.119, -13.818, 21.373], [-4.124, -12.378, 21.405], [-5.366, -11.656, 21.334], [-5.37, -10.21, 21.286], [-4.116, -9.491, 21.291], [-4.12, -8.045, 21.277], [-0.009, -0.0, 18.772], [-0.746, -3.028, 18.775], [-1.509, -6.059, 18.769], [-2.25, -9.091, 18.776], [-3.007, -12.117, 18.771], [-5.271, -3.384, 17.686], [-6.02, -6.414, 17.681], [0.728, -5.116, 17.682], [-0.022, -8.146, 17.684], [-0.771, -11.177, 17.683], [2.259, -8.742, 17.683], [1.51, -11.774, 17.677], [-2.988, -3.979, 17.683], [-3.739, -7.011, 17.681], [-4.488, -10.04, 17.678], [-3.381, -13.638, 17.682], [-0.381, -1.515, 17.681], [-1.129, -4.545, 17.682], [-1.88, -7.577, 17.682], [-2.63, -10.606, 17.682], [-4.504, -5.198, 17.54], [-5.254, -8.229, 17.537], [1.493, -6.929, 17.539], [0.744, -9.961, 17.538], [-3.756, -2.167, 17.538], [0.0, 0.0, 16.388], [-0.75, -3.03, 16.388], [-1.5, -6.061, 16.388], [-2.25, -9.091, 16.388], [-2.999, -12.122, 16.388], [0.75, -9.957, 15.668], [0.0, -12.987, 15.668], [-4.499, -5.195, 15.668], [-5.249, -8.225, 15.668], [1.5, -6.927, 15.668], [2.957, -8.971, 14.446], [-1.542, -1.178, 14.446], [-2.292, -4.209, 14.446], [-3.042, -7.239, 14.446], [-3.792, -10.269, 14.446], [-0.707, -7.913, 14.446], [-1.457, -10.943, 14.446], [-2.207, -13.974, 14.446], [-6.706, -6.181, 14.446], [0.042, -4.882, 14.446], [1.125, -8.442, 14.45], [0.375, -11.472, 14.45], [-4.124, -3.68, 14.45], [-4.874, -6.71, 14.45], [1.875, -5.411, 14.45], [0.0, 0.0, 14.45], [-0.75, -3.03, 14.45], [-1.5, -6.061, 14.45], [-2.25, -9.091, 14.45], [-2.999, -12.122, 14.45], [0.75, -9.957, 13.221], [0.0, -12.987, 13.221], [-4.499, -5.195, 13.221], [-5.249, -8.225, 13.221], [1.5, -6.927, 13.221], [-2.25, -9.091, 12.507], [-2.999, -12.122, 12.507], [3.749, -10.823, 12.507], [-0.75, -3.03, 12.507], [-1.5, -6.061, 12.507], [-0.042, -8.105, 11.284], [-0.792, -11.135, 11.284], [-5.291, -3.343, 11.284], [-6.041, -6.373, 11.284], [0.707, -5.074, 11.284], [-3.707, -7.047, 11.284], [-4.456, -10.078, 11.284], [2.292, -8.779, 11.284], [1.542, -11.809, 11.284], [-2.957, -4.017, 11.284], [-1.875, -7.576, 11.276], [-2.624, -10.606, 11.276], [-3.374, -13.637, 11.276], [-0.375, -1.515, 11.276], [-1.125, -4.546, 11.276], [0.75, -9.957, 11.276], [0.0, -12.987, 11.276], [-4.499, -5.195, 11.276], [-5.249, -8.225, 11.276], [1.5, -6.927, 11.276], [-2.25, -9.091, 10.031], [-2.999, -12.122, 10.031], [3.749, -10.823, 10.031], [-0.75, -3.03, 10.031], [-1.5, -6.061, 10.031], [-5.249, -8.225, 9.367], [1.5, -6.927, 9.367], [0.75, -9.957, 9.367], [0.0, -12.987, 9.367], [-4.499, -5.195, 9.367], [-3.042, -7.239, 8.046], [-3.792, -10.269, 8.046], [2.957, -8.971, 8.046], [-1.542, -1.178, 8.046], [-2.292, -4.209, 8.046], [-6.706, -6.181, 8.046], [0.042, -4.882, 8.046], [-0.707, -7.913, 8.046], [-1.457, -10.943, 8.046], [-2.207, -13.974, 8.046], [-4.874, -6.71, 8.114], [1.875, -5.411, 8.114], [1.125, -8.442, 8.114], [0.375, -11.472, 8.114], [-4.124, -3.68, 8.114], [-2.25, -9.091, 8.114], [-2.999, -12.122, 8.114], [3.749, -10.823, 8.114], [-0.75, -3.03, 8.114], [-1.5, -6.061, 8.114], [-5.249, -8.225, 7.0], [1.5, -6.927, 7.0], [0.75, -9.957, 7.0], [0.0, -12.987, 7.0], [-4.499, -5.195, 7.0]]}, "structure_after_dft": {"cell_A": [[-7.498, -4.329, 0.0], [3.749, -10.823, 0.0], [0.0, 0.0, 28.407]], "symbols": ["B", "N", "B", "N", "B", "N", "B", "N", "B", "N", "B", "N", "B", "N", "B", "N", "B", "N", "B", "N", "B", "N", "B", "N", "B", "N", "B", "N", "B", "N", "B", "N", "B", "N", "B", "N", "O", "O", "O", "O", "O", "O", "O", "O", "O", "O", "O", "O", "O", "O", "O", "Ru", "Ru", "Ru", "Ru", "Ru", "Ru", "Ru", "Ru", "Ru", "Ru", "O", "O", "O", "O", "O", "O", "O", "O", "O", "O", "O", "O", "O", "O", "O", "O", "O", "O", "O", "O", "Ru", "Ru", "Ru", "Ru", "Ru", "Ru", "Ru", "Ru", "Ru", "Ru", "O", "O", "O", "O", "O", "O", "O", "O", "O", "O", "O", "O", "O", "O", "O", "O", "O", "O", "O", "O", "Ru", "Ru", "Ru", "Ru", "Ru", "Ru", "Ru", "Ru", "Ru", "Ru", "O", "O", "O", "O", "O", "O", "O", "O", "O", "O", "O", "O", "O", "O", "O", "O", "O", "O", "O", "O", "Ru", "Ru", "Ru", "Ru", "Ru", "Ru", "Ru", "Ru", "Ru", "Ru", "O", "O", "O", "O", "O"], "positions_A": [[-6.617, -22.476, 21.326], [-6.622, -21.034, 21.365], [-7.867, -20.313, 21.307], [-7.869, -18.869, 21.291], [-9.121, -18.146, 21.346], [-9.115, -16.704, 21.349], [-10.37, -15.984, 21.348], [-10.37, -14.542, 21.342], [-5.369, -20.313, 21.377], [-5.372, -18.872, 21.373], [-6.615, -18.151, 21.302], [-6.619, -16.706, 21.24], [-7.872, -15.984, 21.272], [-7.87, -14.539, 21.242], [-9.124, -13.815, 21.294], [-9.118, -12.373, 21.364], [-2.873, -20.312, 21.313], [-2.869, -18.87, 21.28], [-4.123, -18.147, 21.304], [-4.12, -16.704, 21.333], [-5.366, -15.984, 21.287], [-5.371, -14.539, 21.304], [-6.619, -13.818, 21.276], [-6.62, -12.374, 21.283], [-7.872, -11.65, 21.345], [-7.866, -10.21, 21.396], [-1.622, -18.148, 21.258], [-1.622, -16.702, 21.253], [-2.875, -15.978, 21.316], [-2.868, -14.538, 21.397], [-4.119, -13.818, 21.366], [-4.123, -12.377, 21.391], [-5.366, -11.657, 21.318], [-5.369, -10.212, 21.267], [-4.115, -9.492, 21.283], [-4.12, -8.046, 21.252], [-0.001, -0.005, 18.734], [-0.74, -3.028, 18.745], [-1.501, -6.062, 18.73], [-2.242, -9.095, 18.742], [-2.998, -12.117, 18.736], [-5.27, -3.378, 17.642], [-6.021, -6.41, 17.638], [0.728, -5.11, 17.642], [-0.022, -8.141, 17.64], [-0.772, -11.172, 17.64], [2.271, -8.741, 17.643], [1.522, -11.771, 17.64], [-2.976, -3.979, 17.642], [-3.728, -7.009, 17.642], [-4.476, -10.04, 17.64], [-3.375, -13.636, 17.665], [-0.375, -1.516, 17.667], [-1.124, -4.543, 17.664], [-1.876, -7.578, 17.667], [-2.623, -10.605, 17.665], [-4.5, -5.194, 17.521], [-5.248, -8.224, 17.52], [1.5, -6.925, 17.521], [0.749, -9.956, 17.521], [-3.748, -2.163, 17.52], [0.0, 0.0, 16.367], [-0.75, -3.03, 16.367], [-1.5, -6.061, 16.367], [-2.25, -9.091, 16.367], [-2.999, -12.122, 16.367], [0.75, -9.957, 15.656], [0.0, -12.987, 15.656], [-4.499, -5.195, 15.656], [-5.249, -8.225, 15.656], [1.5, -6.927, 15.656], [2.957, -8.971, 14.446], [-1.542, -1.178, 14.446], [-2.292, -4.209, 14.446], [-3.042, -7.239, 14.446], [-3.792, -10.269, 14.446], [-0.707, -7.913, 14.446], [-1.457, -10.943, 14.446], [-2.207, -13.974, 14.446], [-6.706, -6.181, 14.446], [0.042, -4.882, 14.446], [1.125, -8.442, 14.444], [0.375, -11.472, 14.444], [-4.124, -3.68, 14.444], [-4.874, -6.71, 14.444], [1.875, -5.411, 14.444], [0.0, 0.0, 14.444], [-0.75, -3.03, 14.444], [-1.5, -6.061, 14.444], [-2.25, -9.091, 14.444], [-2.999, -12.122, 14.444], [0.75, -9.957, 13.214], [0.0, -12.987, 13.214], [-4.499, -5.195, 13.214], [-5.249, -8.225, 13.214], [1.5, -6.927, 13.214], [-2.25, -9.091, 12.511], [-2.999, -12.122, 12.511], [3.749, -10.823, 12.511], [-0.75, -3.03, 12.511], [-1.5, -6.061, 12.511], [-0.042, -8.105, 11.279], [-0.792, -11.135, 11.279], [-5.291, -3.343, 11.279], [-6.041, -6.373, 11.279], [0.707, -5.074, 11.279], [-3.707, -7.047, 11.279], [-4.456, -10.078, 11.279], [2.292, -8.779, 11.279], [1.542, -11.809, 11.279], [-2.957, -4.017, 11.279], [-1.875, -7.576, 11.28], [-2.624, -10.606, 11.28], [-3.374, -13.637, 11.28], [-0.375, -1.515, 11.28], [-1.125, -4.546, 11.28], [0.75, -9.957, 11.28], [0.0, -12.987, 11.28], [-4.499, -5.195, 11.28], [-5.249, -8.225, 11.28], [1.5, -6.927, 11.28], [-2.25, -9.091, 10.034], [-2.999, -12.122, 10.034], [3.749, -10.823, 10.034], [-0.75, -3.03, 10.034], [-1.5, -6.061, 10.034], [-5.249, -8.225, 9.388], [1.5, -6.927, 9.388], [0.75, -9.957, 9.388], [0.0, -12.987, 9.388], [-4.499, -5.195, 9.388], [-3.042, -7.239, 8.062], [-3.792, -10.269, 8.062], [2.957, -8.971, 8.062], [-1.542, -1.178, 8.062], [-2.292, -4.209, 8.062], [-6.706, -6.181, 8.062], [0.042, -4.882, 8.062], [-0.707, -7.913, 8.062], [-1.457, -10.943, 8.062], [-2.207, -13.974, 8.062], [-4.874, -6.71, 8.133], [1.875, -5.411, 8.133], [1.125, -8.442, 8.133], [0.375, -11.472, 8.133], [-4.124, -3.68, 8.133], [-2.25, -9.091, 8.133], [-2.999, -12.122, 8.133], [3.749, -10.823, 8.133], [-0.75, -3.03, 8.133], [-1.5, -6.061, 8.133], [-5.249, -8.225, 7.037], [1.5, -6.927, 7.037], [0.75, -9.957, 7.037], [0.0, -12.987, 7.037], [-4.499, -5.195, 7.037]]}}], "run_times": ["starting structure from the learned potential PET-MAD, 2 runs (126 to 156 atoms): 129 to 153 s each on 16 vCPUs (AMD EPYC).", "r²SCAN+rVV10 relaxation in our DFT code, 2 runs (126 to 156 atoms): 298 to 619 s each on 60 vCPUs (AMD EPYC).", "r²SCAN+rVV10 single point in our DFT code, 2 runs (126 to 156 atoms): 134 to 135 s each on 60 vCPUs (AMD EPYC).", "r²SCAN+rVV10 single points on the whole and its two parts in our DFT code, 2 runs (126 to 156 atoms): 103 to 242 s each on 60 vCPUs (AMD EPYC)."]}